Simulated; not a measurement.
{"formula": "NbSeBr", "space_group": "R3m", "property": "relaxed structure and formation energy", "method": {"name": "r²SCAN", "program": "dft", "known_error": "On oxides and halides in our tests, it missed measured formation enthalpies by 0.07 eV per atom and volumes by 1% on average. Its competing phases and elements may have used any of our builds. Put on one zero, their energies agreed within 0.13 meV per atom in nine of ten, but about one magnetic run in fifty ended in another state."}, "notes": ["A learned potential took the relaxation's first steps, and DFT finished it. No distortion of lower symmetry was looked for, except any that an order of spins or orbitals brings, so the crystal may be unstable against one.", "The hull is built from a list of measured and predicted phases of these elements, in the same method. Most of those were relaxed by a learned potential and then loosely by DFT, which in a few left the potential's cell as it was.", "In our tests the cohesive energies of 22 transition metals missed by 0.4 eV per atom on average, and a compound carries its elements' errors in proportion.", "A label such as Nb1 counts that element's sites, in the structure's order.", "The formation energy is relative to bcc Nb, trigonal Se and solid Br₂.", "r²SCAN can choose the wrong magnetic order, or give one to a crystal that really has none."], "caution": "Some of these results are doubtful; see the notes after them.", "structure": {"cell": {"a": 7.547, "c": 17.775}, "sites": [["Nb", "3a", 0, 0, 0], ["Nb", "9b", 0.1395, 0.8605, 0.8749], ["Se", "3a", 0, 0, 0.7753], ["Se", "9b", 0.1515, 0.8485, 0.6146], ["Br", "3a", 0, 0, 0.2792], ["Br", "9b", 0.1565, 0.8435, 0.1153]], "relaxed_in": "r²SCAN", "before_relaxation": {"source": "a calculated one from the Materials Project", "space_group": "F-43m", "cell": {"a": 10.536}, "sites": [["Nb", "16e", 0.1015, 0.1015, 0.1015], ["Se", "16e", 0.8655, 0.8655, 0.8655], ["Br", "16e", 0.3696, 0.3696, 0.3696]]}}, "values": {"formation_energy_eV_per_atom": -1.099, "energy_above_hull_meV_per_atom": 4, "cohesive_energy_eV_per_atom": 4.53, "band_gap_eV": 0.55, "gap_is_direct": false, "least_direct_gap_eV": 0.79, "density_g_per_cm3": 5.72, "volume_Å3_per_atom": 24.36, "magnetic_order": "ferromagnetic", "kind_of_order_is_decided_in_this_method": false, "net_moment_μB_per_formula_unit": 0.5, "dimensions_of_bonding": 3, "is_polar": true, "nearest_neighbours_Å": {"Nb–Se": 2.52, "Nb–Br": 2.83}, "neighbours": {"Nb1": "3 Se at 2.55 Å, 3 Nb at 2.88 Å and 3 Br at 2.90 Å [NbSe₃Br₃ octahedron, angles 75 to 108°]", "Nb2": "3 Se (2 at 2.52 and 1 at 2.54 Å), 3 Br (1 at 2.83 and 2 at 2.85 Å) and 3 Nb (1 at 2.88 and 2 at 3.16 Å) [NbSe₃Br₃ octahedron, angles 77 to 110°]", "Se1": "3 Nb at 2.54 Å", "Se2": "3 Nb (2 at 2.52 and 1 at 2.55 Å)", "Br1": "3 Nb at 2.83 Å", "Br2": "3 Nb (2 at 2.85 and 1 at 2.90 Å)"}, "lowest_mixture_of_other_formulas": [{"formula": "Nb3SeBr7", "space_group": "P3m1", "share_of_atoms": 0.524, "formation_energy_eV_per_atom": -1.163, "structure_is_by_analogy": true}, {"formula": "Nb5Se8", "space_group": "P6_3/mmc", "share_of_atoms": 0.309, "formation_energy_eV_per_atom": -1.043, "structure_is_by_analogy": true}, {"formula": "Nb3Se4", "space_group": "P6_3/m", "share_of_atoms": 0.167, "formation_energy_eV_per_atom": -1.028, "structure_is_from": "the Materials Project"}], "energy_above_that_mixture_meV_per_atom": 4}, "notes_on_the_results": {"notes": ["The lowest orders that were compared lie within 1 meV per magnetic atom of each other, so in this method the crystal would order only below about 10 K, if at all, unless other pairs of spins couple more strongly.", "The crystal's relaxation began in space group F-43m with 12 atoms in the primitive cell, and didn't keep that symmetry.", "Through its 3 Se and 3 Br, each Nb shares edges with 6 Nb.", "Another structure of this formula, one built by analogy with a form of NbSeI, in space group Imm2, lies 2 meV per atom above the crystal, which counts as a tie, and has nearly the same volume.", "The magnetic order is undecided, since the lowest states are too close to rank with confidence.", "The starting structure's symmetry leaves electrons in a partly filled degenerate level, so strains that split it were tried too, and led to this state.", "The band gap runs from the top of the valence bands at the zone-boundary point k = (0, 0.5, 1) in the majority spin to the bottom of the conduction bands at the zone-boundary point k = (0, 0.5, 1) in the other. The least direct gap within one spin lies at the zone-boundary point k = (0, 0.5, 1). Here k is in the reciprocal axes of the conventional cell.", "Without a U, the gap in r²SCAN of a compound with moments on an open d shell can be several times too narrow."]}, "run_times": {"relaxation_and_ground_state": ["r²SCAN single point, 23 runs: from 7 s (12 atoms, 4×4×4 k-mesh, spin-polarised, light settings) to 2.1 min (24 atoms, 108 k-points, spin-polarised) on 4 vCPUs, summing to 13 min.", "r²SCAN single point (24 atoms, 108 k-points, spin-polarised, light settings): 31 s on 16 vCPUs (Intel Xeon Platinum 8488C).", "r²SCAN relaxation, 3 runs (spin-polarised): from 34 s (12 atoms, 5×5×5 k-mesh, 4 steps) to 1.8 min (12 atoms, 4×4×4 k-mesh, 10 steps) on 4 vCPUs, summing to 3.7 min.", "r²SCAN single point, 3 runs (12 atoms, 4×4×4 k-mesh, spin-polarised, light settings): 39 s to 2.0 min each on 4 vCPUs, summing to 4.2 min.", "r²SCAN single point with band energies (12 atoms, 5×5×5 k-mesh, bands at 63 k-points, spin-polarised): 13 s on 16 vCPUs (AMD EPYC).", "r²SCAN single point with band energies (12 atoms, 5×5×5 k-mesh, bands at 6 k-points, spin-polarised): 18 s on 4 vCPUs (AMD EPYC 9R45).", "Together these used 97 vCPU-minutes."]}}